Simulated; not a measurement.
{"formula": "Co5GaS8", "space_group": "F-43m", "property": "orbital make-up of the electronic states", "method": {"name": "r²SCAN, with Löwdin's projections of the states", "program": "our DFT code", "known_error": "In our tests on 61 crystals, our DFT code and VASP agreed within 0.05 eV on a centre and 1 point on a share nine times in ten, but another choice of orbitals often changes a share by 10 to 60% of itself, and typically moves a centre by 0.1 eV, or by 0.3 for an early metal's d and 0.7 for a metal's p."}, "notes": ["Our DFT code projects the states on free atoms' orbitals, made orthogonal by Löwdin's method, and our own script averages over energy, so counts and shares are approximate.", "A shell's centre is the mean energy of the middle 80% of its filled states, over all its element's atoms, and its marks are the means around their 10% and 90% points. Its count includes its share of the bonds, so a formally empty shell has one too.", "Energies are from the valence-band top, and states are counted down to −12 eV, or −17 for Ga 4s, Ga 4p and S 3p. A shell may have gaps between its marks, so its centre is a mean and needn't be a level. Weight in a distant band can pull a mark far out, and the centre too.", "The shares of the highest filled and the lowest empty state are means over any states that are degenerate with them. Those within 0.3 eV can differ, since a flatter band nearby can outweigh that state.", "The rest of the states lies in shells that aren't named, such as most elements' outer s, or in no orbital, as between the atoms. Most metals' empty p shells aren't projected on, so their neighbours' counts and shares take in part of that weight.", "The remaining notes are on the crystal's structure and ground state.", "r²SCAN's large moments can open a gap in a chalcogenide or pnictide of Fe, Co or Ni that is really a metal, as FeSe is, though a real gap may also be over twice as wide.", "r²SCAN can choose the wrong magnetic order, or give one to a crystal that really has none."], "caution": "The crystal's structure or ground state is in some doubt; see the notes after the results.", "structure": {"cell": {"a": 9.525}, "sites": [["Co", "4a", 0, 0, 0], ["Co", "16e", 0.6275, 0.6275, 0.6275], ["Ga", "4c", 0.25, 0.25, 0.25], ["S", "16e", 0.3887, 0.3887, 0.3887], ["S", "16e", 0.8626, 0.8626, 0.8626]], "relaxed_in": "r²SCAN", "starting_structure": "a calculated one from the Alexandria database"}, "values": {"filled_shells": {"Co 3d": {"electrons_per_atom": 7.7, "centre_eV": -2.3, "lower_mark_eV": -4.8, "upper_mark_eV": -1.0}, "Ga 4s": {"electrons_per_atom": 1.0, "centre_eV": -8.98, "lower_mark_eV": -15.0, "upper_mark_eV": -3.7}, "Ga 4p": {"electrons_per_atom": 1.7, "centre_eV": null, "lower_mark_eV": null, "upper_mark_eV": -2.0}, "S 3p": {"electrons_per_atom": 4.6, "centre_eV": -4.51, "lower_mark_eV": -6.9, "upper_mark_eV": -1.7}}, "shares_within_0.3_eV_of_the_valence_band_top_percent": {"Co 3d": 68, "S 3p": 22, "Ga 4p": 2, "the rest": 8}, "shares_within_0.3_eV_of_the_conduction_band_bottom_percent": {"Co 3d": 63, "S 3p": 21, "Ga 4p": 5, "the rest": 11}, "shares_of_the_highest_filled_state_percent": {"Co 3d": 60, "S 3p": 31, "the rest": 8}, "shares_of_the_lowest_empty_state_percent": {"Co 3d": 63, "S 3p": 22, "Ga 4p": 5, "the rest": 10}}, "ground_state": {"method": "r²SCAN", "program": "our DFT code", "energy_above_hull_meV_per_atom": 20, "magnetic_order": "antiferromagnetic"}, "notes_on_the_results": {"notes": ["Part of Ga 4p lies far down, among the s bands, which pull its lower mark down to −14.7 eV, and can pull its centre too, which comes out at −7.68 eV, so neither is given as a value.", "The remaining notes are on the crystal's structure and ground state.", "The Co ions lie on a symmetry axis and, by a rough count from the net moment, may have their d level partly filled. Uniform strains that split it led to no clearly lower state, but no run started from a Jahn–Teller distortion that alternates from ion to ion. So r²SCAN could have missed a gap that needs such a distortion, or an order of the orbitals or charges.", "In its magnetic order, a distortion strains the crystal by up to 0.6% and shifts atoms by up to 0.04 Å, which is averaged out in the structure that is given."]}, "run_times": {"this_property": ["Our DFT code, r²SCAN single point with density of states (28 atoms, 6×6×6 k-mesh, 10×10×10 k-mesh for the density of states, spin-polarised): 3.2 min on 16 vCPUs (AMD EPYC)."]}}